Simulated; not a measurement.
{"series": "One H atom in each repeat of the asymmetric 52.2° boundary (3 -4 0)/(2 -11 10) (Σ75) of Cu (fcc)", "what_changes": "its site, of which the three lowest are chosen and the rest sampled", "about": "These values are gathered from the members' own records, and the series may have further members that aren't given here. A pair of members is compared in the methods that have both. The methods disagree on it if two put it in opposite orders, each by more than any stated margin, and it's otherwise too close to tell if one is within that margin. Signs are counted likewise. A percentage is null where the mean size is within the margin. Agreement between methods doesn't show that they're right.", "quantities": [{"quantity": "the added specific resistance at 300 K, in fΩ m²", "methods_and_checks": ["Plane-wave DFT, of one flat boundary in a small repeat, which r²SCAN relaxed from learned potentials' proposals. Clean, it has about 0.2 fΩ m² in r²SCAN. A resistance is from the Landauer transmission, and leaves out the perfect crystals' ballistic one. We found no usable measurement of what a known amount of an impurity adds to a boundary's resistance. On elemental metals' clean boundaries this method missed its lab check, as in earlier studies, since real polycrystals resisted up to several times as much. These energies haven't been compared with measurements."], "members": [{"member": "number 1 of a learned potential's 151 sites", "note": "Atoms in the middle between the two boundaries lie up to 0.2 Å from the crystal's sites, so the junction is strained where it meets the perfect crystals, and a longer cell may give other values. In r²SCAN, PBEsol and LAK: a crystal's potential in the slab strays from its bulk's by over 0.15 eV somewhere, so the slab may be too short.", "r²SCAN": 0.012, "PBEsol": 0.009, "LAK": 0.013}, {"member": "number 2 of a learned potential's 151 sites", "r²SCAN": 0.027, "PBEsol": 0.024, "LAK": 0.029}, {"member": "number 3 of a learned potential's 151 sites", "note": "Atoms in the middle between the two boundaries lie up to 0.2 Å from the crystal's sites, so the junction is strained where it meets the perfect crystals, and a longer cell may give other values. In r²SCAN, PBEsol and LAK: a crystal's potential in the slab strays from its bulk's by over 0.15 eV somewhere, so the slab may be too short.", "r²SCAN": 0.002, "PBEsol": 0.0, "LAK": 0.003}, {"member": "number 18 of a learned potential's 151 sites", "note": "Atoms in the middle between the two boundaries lie up to 0.2 Å from the crystal's sites, so the junction is strained where it meets the perfect crystals, and a longer cell may give other values.", "r²SCAN": 0.015, "PBEsol": 0.012, "LAK": 0.017}, {"member": "number 48 of a learned potential's 151 sites", "r²SCAN": 0.024, "PBEsol": 0.022, "LAK": 0.025}, {"member": "number 78 of a learned potential's 151 sites", "r²SCAN": 0.027, "PBEsol": 0.024, "LAK": 0.029}, {"member": "number 107 of a learned potential's 151 sites", "note": "Atoms in the middle between the two boundaries lie up to 0.2 Å from the crystal's sites, so the junction is strained where it meets the perfect crystals, and a longer cell may give other values.", "r²SCAN": 0.015, "PBEsol": 0.013, "LAK": 0.016}, {"member": "number 137 of a learned potential's 151 sites", "r²SCAN": 0.028, "PBEsol": 0.026, "LAK": 0.03}], "agreement": {"margin": 0.003, "all methods": {"on_each_member's_sign": {"agree": 7, "disagree": 0, "too_close_to_tell": 1}, "on_each_pair's_order": {"agree": 20, "disagree": 0, "too_close_to_tell": 8}}, "PBEsol against r²SCAN": {"on_each_member's_sign": {"agree": 7, "disagree": 0, "too_close_to_tell": 1}, "on_each_pair's_order": {"agree": 20, "disagree": 0, "too_close_to_tell": 8}, "mean_difference": -0.0025, "mean_absolute_difference_as_percent_of_the_mean_size": 13.3, "mean_absolute_difference_in_changes_between_members_as_percent_of_their_mean_size": 5.3}, "LAK against r²SCAN": {"on_each_member's_sign": {"agree": 7, "disagree": 0, "too_close_to_tell": 1}, "on_each_pair's_order": {"agree": 20, "disagree": 0, "too_close_to_tell": 8}, "mean_difference": 0.0015, "mean_absolute_difference_as_percent_of_the_mean_size": 8.0, "mean_absolute_difference_in_changes_between_members_as_percent_of_their_mean_size": 5.3}}}, {"quantity": "the segregation energy from the bulk, in eV for each guest, which favours the boundary if negative", "methods_and_checks": ["Plane-wave DFT, of one flat boundary in a small repeat, which r²SCAN relaxed from learned potentials' proposals. Clean, it has about 0.2 fΩ m² in r²SCAN. A resistance is from the Landauer transmission, and leaves out the perfect crystals' ballistic one. We found no usable measurement of what a known amount of an impurity adds to a boundary's resistance. On elemental metals' clean boundaries this method missed its lab check, as in earlier studies, since real polycrystals resisted up to several times as much. These energies haven't been compared with measurements."], "members": [{"member": "number 1 of a learned potential's 151 sites", "note": "Atoms in the middle between the two boundaries lie up to 0.2 Å from the crystal's sites, so the junction is strained where it meets the perfect crystals, and a longer cell may give other values. In r²SCAN, PBEsol and LAK: a crystal's potential in the slab strays from its bulk's by over 0.15 eV somewhere, so the slab may be too short.", "r²SCAN": -0.31, "PBEsol": -0.23, "RPBE": -0.24}, {"member": "number 2 of a learned potential's 151 sites", "r²SCAN": -0.25, "PBEsol": -0.23, "RPBE": -0.2}, {"member": "number 3 of a learned potential's 151 sites", "note": "Atoms in the middle between the two boundaries lie up to 0.2 Å from the crystal's sites, so the junction is strained where it meets the perfect crystals, and a longer cell may give other values. In r²SCAN, PBEsol and LAK: a crystal's potential in the slab strays from its bulk's by over 0.15 eV somewhere, so the slab may be too short.", "r²SCAN": -0.26, "PBEsol": -0.2, "RPBE": -0.21}, {"member": "number 18 of a learned potential's 151 sites", "note": "Atoms in the middle between the two boundaries lie up to 0.2 Å from the crystal's sites, so the junction is strained where it meets the perfect crystals, and a longer cell may give other values.", "r²SCAN": -0.13, "PBEsol": -0.12, "RPBE": -0.11}, {"member": "number 48 of a learned potential's 151 sites", "r²SCAN": -0.07, "PBEsol": -0.07, "RPBE": -0.06}, {"member": "number 78 of a learned potential's 151 sites", "r²SCAN": 0.03, "PBEsol": 0.05, "RPBE": 0.04}, {"member": "number 107 of a learned potential's 151 sites", "note": "Atoms in the middle between the two boundaries lie up to 0.2 Å from the crystal's sites, so the junction is strained where it meets the perfect crystals, and a longer cell may give other values.", "r²SCAN": 0.01, "PBEsol": 0.04, "RPBE": 0.01}, {"member": "number 137 of a learned potential's 151 sites", "r²SCAN": 0.2, "PBEsol": 0.24, "RPBE": 0.17}], "agreement": {"margin": 0.1, "all methods": {"on_each_member's_sign": {"agree": 5, "disagree": 0, "too_close_to_tell": 3}, "on_each_pair's_order": {"agree": 19, "disagree": 0, "too_close_to_tell": 9}}, "PBEsol against r²SCAN": {"on_each_member's_sign": {"agree": 5, "disagree": 0, "too_close_to_tell": 3}, "on_each_pair's_order": {"agree": 20, "disagree": 0, "too_close_to_tell": 8}, "mean_difference": 0.0325, "mean_absolute_difference_as_percent_of_the_mean_size": 20.6, "mean_absolute_difference_in_changes_between_members_as_percent_of_their_mean_size": 15.0}, "RPBE against r²SCAN": {"on_each_member's_sign": {"agree": 5, "disagree": 0, "too_close_to_tell": 3}, "on_each_pair's_order": {"agree": 19, "disagree": 0, "too_close_to_tell": 9}, "mean_difference": 0.0225, "mean_absolute_difference_as_percent_of_the_mean_size": 19.0, "mean_absolute_difference_in_changes_between_members_as_percent_of_their_mean_size": 18.4}}}]}